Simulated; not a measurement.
{"what": "The passage of one V atom through graphene with a four-atom hole (one C and its three neighbours) whose 6 rim atoms each carry one H.", "series": ["Metals through graphene with a four-atom hole (one C and its three neighbours) whose 6 rim atoms each carry one H (the metal changes)", "V through openings in graphene (the opening changes)"], "method": "Plane-wave PAW DFT in our DFT code, with a smooth cutoff about 510 eV, Gaussian smearing of 0.05 eV, a dipole correction and a search for lower electronic states at each minimum and top. Structures, and every value that names no other method, are from r²SCAN+rVV10 on a shifted 2×2 k-mesh, at its own lattice constant. The values of HSE06+rVV10, rev-vdW-DF2, RPBE are single points at those structures, and not their own minima or saddles. HSE06's rVV10 has our DFT code's own fitted damping. RPBE has no dispersion. Each value under energies includes the change that r²SCAN+rVV10 gave on a shifted 4×4 k-mesh. The periodic cell is neutral, with one guest, and the sheet free-standing, with no substrate, metal film or field. Energies are static, with no zero-point or thermal terms, and with collinear spin and no spin–orbit coupling.", "search": "The learned potential PET-MAD-S 1.6 proposed the structures: it dropped the atom on up to ten spots of each face (or of one, where they're alike) and put it at 16 random places in the sheet, all within 3.0 Å of the defect's middle, and relaxed 9 ways through, of which 1 had its minima relaxed in DFT. The minima and tops given here were then relaxed in r²SCAN+rVV10, with every atom free and the cell fixed, the tops by a climbing elastic band. The atom was also dropped into the widest channel in r²SCAN+rVV10 itself. The path is the lowest over all those hops, which may be joined through copies by symmetry. Hops that looked far lower than the highest weren't climbed. No path was tried on which the atom stays behind in place of one of the sheet's, so a lower route may exist.", "lab_check": "The barriers are unchecked, as we found no measured one for a metal's passage through a known opening. Against related measurements, mostly on supported sheets or bulk crystals, r²SCAN+rVV10 missed two of our marks. Taking a top under the free atom's energy plus 0.3 eV as passable, it gave 4 of 5 reported outcomes (3 of them inferred with DFT's help), but not the only one that was blocked, Au at bilayer silica. For K on graphene it gave a binding 46% (0.46 eV) stronger, and a height just over 7% lower, than those on graphite, against marks of 25% and 7%. It met our marks on 6 bond lengths in graphene's holes (1.2% off on average; 4 are EXAFS fits of N-doped carbon powders) and on adatoms' sites and magnetism (5 of 6 right, but not Co's site).", "known_errors": "The search can miss a lower path or minimum. A second one, with other random starts and twice the effort, moved 5 of 58 random cases' barriers by over 0.1 eV: one down by 0.4 eV (53%), and four up by 8 to 14%. Another learned potential led DFT to a barrier over 0.1 eV lower in 2 of 27 (by 4 to 5%), and to such a deeper minimum in 1 of 28 (by 7% of its binding). Cells about twice as large moved 10 barriers by 0.05 eV on average (1.5% of their mean, but 45% of the smallest), and their binding energies by up to 7%, though the cases that depend most on the k-mesh weren't among them. In 4 cases VASP, on the same structures, differed by up to 0.02 eV in the barrier (at most 8%) and up to 0.13 eV in the binding energy (29% of that one).", "definitions": "A minimum counts if the guest has pulled none of the sheet's atoms from its place and lies within 3.8 Å of the defect's axis, or else only where no other was found. A landing is the lowest such one that an atom dropped from that side relaxed into, which can lie within the sheet, or at which the proposed paths stopped at over 0.5 Å from the middle on that side, if the way from there has the same top. A barrier is the path's top over that landing, so it leaves out the energy to get away again afterwards. The binding energy is the free atom's and the empty sheet's, less that of the deepest minimum that counts, which needn't lie on the path. A height is over the sheet's middle plane, as that lies about the atom. The solid metal is bcc V.", "doubts": ["Some of these results are doubtful; see the notes after them."], "empty_sheet": {"cell": "C68H6", "unstrained_lattice_constant_A": 2.455, "faces_are_alike": true, "widest_straight_channel_radius_to_the_nuclei_A": 1.66, "buckling_A": 1.85, "cell_moment_muB": {"r²SCAN+rVV10": 2.0, "HSE06+rVV10": 2.0, "rev-vdW-DF2": 2.0, "RPBE": 2.0}, "work_function_of_the_upper_face_eV": 4.23, "about": "This is the lowest form that was found from starts near the plain cut. One whose atoms have hopped to other sites could be lower.", "largest_move_as_the_opening_relaxed_A": 1.59}, "free_atom_moment_muB": {"r²SCAN+rVV10": 5.0, "HSE06+rVV10": 5.0, "rev-vdW-DF2": 5.0, "RPBE": 5.0}, "outcome": "In r²SCAN+rVV10 the opening holds the atom 1.3 eV more tightly than the perfect sheet does, so getting away costs more than passing.", "energies": {"barrier_from_above_eV": {"r²SCAN+rVV10": 0.43, "HSE06+rVV10": 0.37, "rev-vdW-DF2": 0.46, "RPBE": 0.54}, "binding_energy_eV": {"r²SCAN+rVV10": 2.34, "HSE06+rVV10": 2.17, "rev-vdW-DF2": 2.73, "RPBE": 2.15}, "top_over_the_free_atom_eV": {"r²SCAN+rVV10": -1.91, "HSE06+rVV10": -1.79, "rev-vdW-DF2": -2.26, "RPBE": -1.61}, "deepest_minimum_over_the_solid_metal_eV": {"r²SCAN+rVV10": 2.57}, "top_over_the_solid_metal_eV": {"r²SCAN+rVV10": 3.0}, "deepest_minimum_over_an_adatom_on_the_perfect_sheet_eV": {"r²SCAN+rVV10": -1.26, "HSE06+rVV10": -1.41, "rev-vdW-DF2": -1.46, "RPBE": -1.49}, "top_over_an_adatom_on_the_perfect_sheet_eV": {"r²SCAN+rVV10": -0.83, "HSE06+rVV10": -1.03, "rev-vdW-DF2": -1.0, "RPBE": -0.95}}, "agreement": {"barrier_from_above": "The 4 functionals span 0.17 eV (40% of r²SCAN+rVV10's value), and agree on the sign.", "binding_energy": "The 4 functionals span 0.58 eV (25% of r²SCAN+rVV10's value), and agree on the sign.", "top_over_the_free_atom": "The 4 functionals span 0.65 eV (34% of r²SCAN+rVV10's value), and agree on the sign."}, "rates": {"about": "log₁₀ of the passages a second of an atom at the upper landing, by Arrhenius's law with an assumed, and not calculated, attempt frequency of 10¹³ per second. It leaves out getting away on the far side, and the atom's leaving by easier ways.", "at_100_C": {"r²SCAN+rVV10": 7.2, "HSE06+rVV10": 8.0, "rev-vdW-DF2": 6.8, "RPBE": 5.7, "spread_in_decades": 2.3}, "at_400_C": {"r²SCAN+rVV10": 9.8, "HSE06+rVV10": 10.2, "rev-vdW-DF2": 9.6, "RPBE": 9.0, "spread_in_decades": 1.3}}, "landing_from_above": {"height_A": 1.32, "nearest_neighbours_A": {"C": [2.12, 2.12, 2.22, 2.23, 2.28]}, "guest_hirshfeld_moment_muB": 2.72, "guest_bader_charge_e": 1.15, "largest_move_of_a_sheet_atom_A": 1.95, "cell_moment_muB": {"r²SCAN+rVV10": 3.0, "HSE06+rVV10": 3.0, "rev-vdW-DF2": 3.0, "RPBE": 3.0}, "work_function_of_the_upper_face_eV": 3.74}, "top_of_the_path": {"height_A": -0.27, "nearest_neighbours_A": {"H": [2.06, 2.12], "C": [2.14, 2.31, 2.44]}, "guest_hirshfeld_moment_muB": 2.97, "guest_bader_charge_e": 1.1, "largest_move_of_a_sheet_atom_A": 1.37, "cell_moment_muB": {"r²SCAN+rVV10": 3.0, "HSE06+rVV10": 3.0, "rev-vdW-DF2": 3.01, "RPBE": 3.0}, "work_function_of_the_upper_face_eV": 4.07, "energy_of_bending_the_sheet_alone_eV": 1.09}, "path": {"about": "From above to below, in r²SCAN+rVV10, without the finer mesh. Energies count from the landing from above, and the images' include the smearing's entropy.", "steps": [{"minimum_eV": 0.0, "height_A": 1.32, "nearest_neighbours_A": {"C": [2.12, 2.12, 2.22, 2.23, 2.28]}}, {"hop": "climbed", "top_eV": 0.46, "images_height_A": [1.32, 1.32, 1.32, 0.92, 0.48, 0.47, 0.56, 0.7], "images_eV": [0.0, 0.03, 0.21, 0.21, 0.18, 0.3, 0.46, 0.42], "images_cell_moment_muB": [3.0, 3.0, 3.0, 3.0, 3.0, 3.0, 3.0, 3.0]}, {"minimum_eV": 0.42, "height_A": 0.7, "nearest_neighbours_A": {"H": [1.96], "C": [2.1, 2.25, 2.36, 2.44]}}, {"hop": "climbed", "top_eV": 0.5, "images_height_A": [0.7, 0.82, 0.77, 0.14, 0.17, -0.27, -0.49, -1.3, -1.32], "images_eV": [0.42, 0.44, 0.47, 0.31, 0.31, 0.5, 0.23, 0.28, 0.07], "images_cell_moment_muB": [3.0, 3.0, 3.0, 3.0, 3.0, 3.0, 3.0, 3.0, 3.0], "its_dips_relaxed": [{"minimum_eV": 0.31, "height_A": 0.13, "nearest_neighbours_A": {"H": [2.02], "C": [2.12, 2.27]}}]}, {"minimum_eV": 0.0, "height_A": -1.32, "nearest_neighbours_A": {"C": [2.12, 2.12, 2.22, 2.23, 2.28]}}], "crosses_this_far_from_the_axis_A": 0.6}, "structures": {"about": "Cartesian positions in Å, from r²SCAN+rVV10, of the guest and of 24 of the sheet's atoms about its way.", "cell": [[14.728, 0.0, 0.0], [-7.364, 12.755, 0.0], [0.0, 0.0, 14.0]], "empty": ["C -1.37 2.21 0.92", "C -1.26 3.55 0.54", "C 1.23 -2.29 -0.92", "C 2.45 -2.87 -0.54", "C 2.52 0.05 -0.02", "C 3.68 -0.70 -0.20", "C 1.30 2.16 0.02", "C 2.51 1.45 0.00", "C -0.01 4.25 0.35", "C 1.24 3.54 0.20", "C -3.67 -0.69 0.25", "C -3.65 -2.11 0.00", "C -2.43 -2.83 -0.25", "C -2.55 0.05 0.67", "C -3.72 2.15 0.33", "C -2.54 1.46 0.68", "C -1.23 -2.23 -0.67", "C -0.01 -2.93 -0.68", "H -1.23 -1.19 -0.97", "H -1.65 -0.47 0.97", "H -0.54 1.70 1.38", "H 0.41 1.59 -0.18", "H 1.58 -0.44 0.17", "H 1.20 -1.31 -1.38"], "landing_from_above": ["V 2.05 -1.17 0.69", "C -1.32 2.18 0.77", "C -1.24 3.53 0.42", "C 1.17 -2.28 -0.89", "C 2.45 -2.90 -0.65", "C 2.56 0.12 -0.91", "C 3.74 -0.67 -0.66", "C 1.32 2.20 -0.44", "C 2.51 1.50 -0.49", "C 0.00 4.23 0.21", "C 1.24 3.54 -0.02", "C -3.68 -0.69 0.44", "C -3.67 -2.12 0.23", "C -2.45 -2.84 0.00", "C -2.55 0.05 0.78", "C -3.72 2.15 0.42", "C -2.52 1.45 0.70", "C -1.25 -2.24 -0.41", "C -0.05 -2.93 -0.46", "H -1.26 -1.21 -0.75", "H -1.64 -0.46 1.05", "H -0.42 1.65 1.03", "H 0.42 1.69 -0.77", "H 1.90 -0.11 -1.73", "H 1.04 -1.59 -1.71"], "top_of_the_path": ["V -0.59 0.21 -0.02", "C -1.40 2.16 0.93", "C -1.26 3.55 0.54", "C 1.24 -2.22 -0.74", "C 2.46 -2.83 -0.41", "C 2.61 0.04 0.40", "C 3.71 -0.70 -0.02", "C 1.39 2.14 0.63", "C 2.57 1.43 0.35", "C 0.00 4.23 0.46", "C 1.26 3.52 0.45", "C -3.71 -0.71 0.13", "C -3.68 -2.12 -0.09", "C -2.44 -2.81 -0.27", "C -2.61 0.03 0.66", "C -3.72 2.14 0.12", "C -2.59 1.45 0.62", "C -1.23 -2.16 -0.62", "C 0.01 -2.86 -0.59", "H -1.31 -1.26 -1.27", "H -1.98 -0.50 1.41", "H -0.88 1.83 1.82", "H 0.66 1.56 1.17", "H 1.73 -0.48 0.77", "H 1.25 -1.19 -1.10"]}, "notes_on_the_results": {"doubts": ["The finer k-mesh moved r²SCAN+rVV10's barrier from 0.50 to 0.43 eV, so it probably depends on the cell's size too."]}, "run_times": ["relaxation with r²SCAN+rVV10 in our DFT code (2 atoms): 4 s on 8 vCPUs (AMD EPYC).", "starting structures, relaxed by the learned potential PET-MAD-S 1.6 (74 atoms): 132 s on 4 vCPUs (AMD EPYC).", "r²SCAN+rVV10 relaxations in our DFT code, with searches for lower electronic states, 19 runs (74 to 75 atoms): 237 to 1,896 s each on 16 vCPUs (AMD EPYC, AMD EPYC 9755, Intel Xeon).", "a search for resting places and paths, by the learned potential PET-MAD-S 1.6 (75 atoms): 822 s on 8 vCPUs (Intel Xeon).", "r²SCAN+rVV10 climbing elastic band in our DFT code, with a search for lower electronic states at its top, 2 runs (75 atoms): 1,409 to 1,546 s each on 16 vCPUs (AMD EPYC, Intel Xeon).", "single points in our DFT code, with searches for lower electronic states, by r²SCAN+rVV10, rev-vdW-DF2, RPBE, 4 runs (1 to 75 atoms): 206 to 873 s each on 16 vCPUs (AMD EPYC, Intel Xeon).", "HSE06+rVV10 single point in our DFT code, started from r²SCAN+rVV10's, with searches for lower electronic states, 2 runs (75 atoms): 814 to 1,057 s each on 16 vCPUs (Intel Xeon).", "single points in our DFT code, with searches for lower electronic states, by r²SCAN+rVV10 (74 atoms): 318 s on 16 vCPUs (Intel Xeon).", "HSE06+rVV10 single point in our DFT code, started from r²SCAN+rVV10's, with searches for lower electronic states, 2 runs (1 to 74 atoms): 37 to 47 s each on one H200.", "r²SCAN+rVV10 relaxation of the solid metal in our DFT code (1 atoms): 11 s on 8 vCPUs (AMD EPYC)."]}